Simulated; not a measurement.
{"formula": "Pu2RuAg", "space_group": "P4/mmm", "property": "electric field gradients and quadrupole couplings", "method": {"name": "r²SCAN", "program": "dft", "known_error": "In our tests on 74 crystals, none a known magnet or with a U, 83 quadrupole couplings lay typically 10% from the measured ones, but small ones can be far off, and in four salts with nearly degenerate d orbitals Fe's Mössbauer splittings were mostly 1.6 to 3 times too large."}, "notes": ["The gradients are for atoms at rest. Vzz is the tensor's principal value of largest size. A coupling is the size of eQVzz/h, for the isotope's tabulated quadrupole moment Q (Stone, IAEA, INDC(NDS)-0833, 2021).", "Spin–orbit coupling is left out, which can move the gradients at and beside Pu. In our tests it moved some heavy elements' by next to nothing, and Bi's in Bi₂Se₃ by over half.", "The gradients are those of the magnetic state, whose order, uneven filling of the orbitals or slight distortion can give a site a gradient or an asymmetry that the structure's symmetry forbids. Where it makes a site's atoms differ, the largest is given. An NQR line leaves out the hyperfine field of that order, which would split it.", "The remaining notes are on the crystal's structure and ground state.", "A partly filled 5f shell has several states in r²SCAN, and a calculation can end in one that is up to 0.1 eV per atom above the lowest, with another gap and another ranking of the magnetic orders. In our tests, r²SCAN's volumes for metals with moments on plutonium ran from 6% too small to 10% too large.", "The ground state's moments on plutonium are the spins alone, without the orbital moments that spin–orbit coupling brings. The real moments on plutonium, and their order, may be quite different, and in many such metals they vanish.", "DFT can miss strong correlation in the 5f bands of plutonium, so the real states at the Fermi level may be quite different.", "r²SCAN can give a metal moments that are too large, or that the real one lacks, and can choose the wrong order."], "caution": "Some of these results are doubtful; see the notes after them.", "values": {"sites": {"Pu": {"Vzz_1e21_V_per_m2": null}, "Ru": {"Vzz_1e21_V_per_m2": 4.53, "asymmetry": 0.0, "Vzz_axis": "along c", "isotope": "101Ru", "quadrupole_coupling_size_MHz": 50.4, "highest_NQR_line_MHz": 15.1}, "Ag": {"Vzz_1e21_V_per_m2": 4.47, "asymmetry": 0.0}}}, "structure": {"cell": {"a": 3.343, "c": 7.967}, "sites": [["Pu", "2g", 0, 0, 0.2193], ["Ru", "1c", 0.5, 0.5, 0], ["Ag", "1d", 0.5, 0.5, 0.5]], "relaxed_in": "r²SCAN", "starting_structure": "a calculated one from the Alexandria database"}, "ground_state": {"method": "r²SCAN", "program": "dft", "energy_above_hull_meV_per_atom": 12, "magnetic_order": "ferrimagnetic", "kind_of_order_is_decided_in_this_method": false}, "notes_on_the_results": {"notes": ["In 10²¹ V/m², Vzz comes out as −10.1 (asymmetry 0.00) at Pu. That isn't given as a value, since the f shell may be partly filled, and this calculation can't be relied on for which of its orbitals are filled.", "By Löwdin's projections, Ru's d orbitals hold 7.28 electrons, and dxy + dx²−y² − (dxz + dyz)/2 − dz² is −0.03, with z along the axis of Vzz. These counts move charge from anions to cations, so they compare only between sites with like neighbours, and to about 0.03 electron. A positive imbalance makes Vzz more positive, but uneven p orbitals, which aren't counted, often outweigh it.", "At Ag, a coarser mesh of k-points may change the gradient by up to a quarter, or by 0.04 × 10²¹ V/m² where it is small.", "The remaining notes are on the crystal's structure and ground state.", "The magnetic order is undecided, since the lowest states are too close to rank with confidence."]}, "run_times": {"this_property": ["r²SCAN single point with electric field gradients, 2 runs (4 atoms, spin-polarised): 84 s (4,536 k-points) and 4.0 min (11,250 k-points) on 16 vCPUs (Intel Xeon).", "r²SCAN single point (4 atoms, 2,352 k-points, spin-polarised): 3.3 min on 4 vCPUs (Intel Xeon).", "Together these used 99 vCPU-minutes."]}}